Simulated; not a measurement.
{"formula": "In6TeO12", "space_group": "R-3", "property": "effective masses", "method": {"name": "r²SCAN without spin–orbit coupling or phonons, as the bare bands' conductivity masses, averaged over each edge's carriers at 300 K", "program": "The DFT code and BoltzTraP2 26.3.1"}, "notes": ["A carrier's mass is the harmonic mean over directions.", "The distance to the next band is the least at one k-point, among the states within 0.1 eV of the edge.", "The remaining notes are on the crystal's structure and ground state.", "The gap of an oxide of Zn, Cd, In or tetravalent Sn in r²SCAN is often half the real one."], "caution": "Some of these results are doubtful; see the notes after them.", "structure": {"cell": {"a": 9.48, "c": 9.016}, "sites": [["In", "18f", 0.0361, 0.2507, 0.6447], ["Te", "3a", 0, 0, 0], ["O", "18f", 0.0221, 0.2207, 0.3963], ["O", "18f", 0.0272, 0.1839, 0.8842]], "relaxed_in": "r²SCAN", "starting_structure": "a calculated one from the Materials Project"}, "values": {"electron_mass_mₑ": 0.22, "electron_masses_by_direction_mₑ": {"in the ab plane": 0.21, "along c": 0.23}, "electron_density_of_states_mass_mₑ": 0.21, "effective_density_of_conduction_states_at_300_K_per_cm3": 2.5e+18, "conduction_bottom_at": "Γ", "distance_to_the_next_conduction_band_eV": 3.63, "hole_mass_mₑ": 8.8, "hole_masses_by_direction_mₑ": {"in the ab plane": 9.3, "along c": 8.0}, "hole_density_of_states_mass_mₑ": 14, "effective_density_of_valence_states_at_300_K_per_cm3": 1.4e+21, "valence_top_at": "Γ", "distance_to_the_next_valence_band_eV": 0.0}, "ground_state": {"method": "r²SCAN", "program": "dft", "energy_above_hull_meV_per_atom": 4, "magnetic_order": "none"}, "notes_on_the_results": {"on_the_method": {"known_error": "We have no test on bands as narrow as its holes', whose masses depend strongly on the functional, and whose real carriers often hop as small polarons, while in our tests the electrons' masses of 12 semiconductors were 8% off HSE06's."}}, "run_times": {"this_property": ["r²SCAN single point with band energies, 6 runs (19 atoms, 54 k-points): from 9 s (bands at 46 k-points) to 28 s (bands at 320 k-points) on 16 vCPUs, summing to 1.9 min.", "BoltzTraP2, band interpolation and Boltzmann transport (19 atoms, 8 bands, 648 irreducible k-points): 29 s on 4 vCPUs (AMD EPYC).", "Together these used 33 vCPU-minutes."]}}